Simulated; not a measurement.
{"material": "P4₂/mnm IrO₂(100) on P6₃/mcm Hf₅Ge₃(10-10)", "family": "joints between two conductors", "design": {"substrate": "Hf5Ge3", "film": "IrO2", "fit": 1}, "method": "One abrupt interface between two stoichiometric slabs in vacuum, at 0 K, with the film strained to the substrate. Indices are on the axes of each space group's standard setting. Each crystal was relaxed beforehand in r²SCAN+rVV10 in VASP. The learned potential PET-MAD ranked its faces and endings, and with D3 chose the arrangement, and but for magnetic metals and some other magnets set the film's thinning and inner displacements and each slab's far face, which DFT holds as they are. r²SCAN+rVV10 in our DFT code (PAW, 480 eV, dipole correction) relaxed up to 6 Å on each side of the interface, and the same atoms of each slab alone, for up to three pairs of endings. The values are those of the pair with the highest work of separation less the cost of its two cuts, which is the potential's less what the bare slabs gain in DFT.", "check_against_measurements": {"summary": "The works were compared with published values for 30 pairs. The 6 pairs of solid elements, whose values rest on estimated surface energies, were 0.27 J/m² off (root mean square), but the 24 of a metal on a carbide, nitride or boride, mostly measured as liquid drops and then raised by 28% (the median by which the solid metals' calculated surface energies exceed their liquids' measured surface tensions), were 1.3 J/m² too high on average, and their differences hardly beat predicting none (1.15 against 1.26 J/m²). The work functions of 41 faces, nearly all of elements, were 0.31 eV off, and 0.11 eV too low on average. Works between other compounds, and the distance, are unchecked. About a fifth of the library was added after this comparison: most of its magnets, ordered alloys and semimetals, every crystal of over 24 atoms, and those with Pr, Nd or a noble gas.", "properties": {"work of separation": {"bar": "missed, with an error in a change of 1.18 J/m², against a bar of 0.45 and 1.44 for predicting no change", "least_change_taken_as_resolved": "1.45 J/m²"}, "contact potential": {"bar": "missed, with an error in a change of 0.41 eV, against a bar of 0.30 and 0.82 for predicting no change", "least_change_taken_as_resolved": "0.45 eV"}}}, "warnings": ["Nothing tests how far the two crystals would react in time, or whether this interface could be grown. Other faces, endings or oxygen contents can give very different values."], "substrate": {"formula": "Hf5Ge3", "space_group": "P6_3/mcm", "lattice_lengths_A": [7.929, 7.929, 5.502], "face": "(10-10)", "cells_in_the_ending": 1, "outer_planes_before_relaxing": "Hf₂, Hf₂ at 0.6 Å, Ge₂ at 0.9 Å, Ge₂ at 2.5 Å", "on_the_relaxed_bare_face": "each element's outermost atom lies at a depth of 0.0 Å for Hf and 0.3 Å for Ge", "bare_work_function_eV": 3.75}, "film": {"formula": "IrO2", "space_group": "P4_2/mnm", "lattice_lengths_A": [4.47, 4.47, 3.159], "face": "(100)", "cells_in_the_ending": 1, "outer_planes_before_relaxing": "O, Ir at 0.9 Å, O at 1.7 Å, O at 2.2 Å", "on_the_relaxed_bare_face": "each element's outermost atom lies at a depth of 0.0 Å for O and 0.9 Å for Ir", "note": "The lattice lengths are the unstrained crystal's, and the bare levels the strained film's.", "bare_work_function_eV": 6.25}, "fit": "3 cells of IrO₂(100) on 1 of Hf₅Ge₃(10-10), with [01-1] along [0001], in 43.6 Å² and 86 atoms; the film is strained by +2.5% and +0.5% in the plane and −1.8% along its normal", "values": {"work_of_separation_J_per_m2": 5.81, "shortest_distance_across_A": 2.03, "contact_potential_eV": 2.49}, "standard_errors": {"work_of_separation_J_per_m2": 0.22, "contact_potential_eV": 0.35, "shortest_distance_across_A": 0.02}, "definitions": {"work_of_separation_J_per_m2": "The energy to part the interface into two relaxed slabs, with the film still strained.", "shortest_distance_across_A": "The shortest distance between an atom of the substrate and one of the film.", "contact_potential_eV": "The film's work function less the substrate's, on the bare faces that join.", "standard_errors": "Rough allowances for tied endings, a field in a slab, charge in r²SCAN's bands or a semimetal's gap on the k-mesh. They aren't statistical, and leave out the method's own error."}, "search": ["the learned potential PET-MAD, with D3's dispersion, relaxed 30 placings of 3 pairs of endings, and has a work of separation of 5.54 J/m² for this one", "Hf₅Ge₃ ends, before relaxing and in one cell of its face, in Hf₂, Hf₂ at 0.6 Å, Ge₂ at 0.9 Å, Ge₂ at 2.5 Å", "IrO₂ ends, before relaxing and in one cell of its face, in O, Ir at 0.9 Å, O at 1.7 Å, O at 2.2 Å"], "other_endings": ["in the same DFT with Hf₅Ge₃ ending in Ge₂, Hf₂ at 0.4 Å, Hf₂ at 0.9 Å, Hf₂Ge₂ at 2.7 Å, which ranks 0.35 J/m² behind: contact potential +1.78 eV and work of separation 5.37 J/m², with a bare work function of 4.46 eV for Hf₅Ge₃ and O–Hf nearest across (its joined cell's furthest atom, of Hf, moved 1.98 Å; less sure, for a rearranged joined cell)", "in the same DFT with Hf₅Ge₃ ending in Hf₂Ge₂, Hf₂ at 1.7 Å, Hf₂ at 2.3 Å, Ge₂ at 2.7 Å, which ranks 0.92 J/m² behind: contact potential +2.46 eV and work of separation 4.89 J/m², with a bare work function of 3.78 eV for Hf₅Ge₃ and O–Hf nearest across (its joined cell's furthest atom, of Hf, moved 2.79 Å; less sure, for a rearranged joined cell and the start of a reaction or of mixing)", "another pair of endings ties with the first, in this ranking or in the potential's alone, so its values could have come first"], "bonding": "shortest distance across 2.03 Å (O–Hf, the film's atom first); contacts within 1.17 times their covalent radii and 0.7 Å of both atoms' shortest: O–Hf 16.0 per nm² at 2.03–2.34 Å, Ir–Hf 11.5 per nm² at 2.63–2.73 Å", "structure": {"cell_A": [[5.502, 0.0, 0.0], [0.0, 7.929, 0.0], [0.0, 0.0, 40.32]], "symbols": "Hf Hf Ge Ge Hf Hf Hf Hf Ge Ge Ge Ge Hf Hf Hf Hf Hf Hf Ge Ge Hf Hf Hf Hf Ge Ge Ge Ge Hf Hf Hf Hf O Ir O O Ir O O Ir O O Ir O O Ir O O Ir O O Ir O O Ir O O Ir O O Ir O O Ir O O Ir O O Ir O O Ir O O Ir O O Ir O O Ir O O Ir O", "substrate_atoms": 32, "positions_from_the_learned_potential_A": [[4.12, 6.08, 7.18], [1.38, 1.84, 7.18], [4.13, 0.93, 7.09], [1.37, 7.0, 7.08], [4.13, 2.99, 8.78], [1.38, 4.94, 8.78], [5.5, 0.0, 9.4], [2.75, 0.0, 9.39], [1.38, 2.42, 9.79], [4.13, 5.51, 9.79], [4.13, 1.55, 11.3], [1.38, 6.38, 11.3], [5.5, 3.96, 11.69], [2.75, 3.97, 11.69], [1.38, 1.0, 12.25], [4.13, 6.93, 12.25], [4.13, 2.0, 13.98], [1.38, 5.93, 13.98], [4.13, 4.84, 13.98], [1.38, 3.09, 13.98], [4.13, 6.98, 15.62], [1.41, 0.97, 15.71], [0.01, 4.02, 16.24], [2.77, 3.95, 16.21], [1.41, 6.39, 16.78], [4.21, 1.5, 16.64], [3.96, 5.62, 17.98], [1.42, 2.47, 18.03], [0.01, 7.83, 18.95], [2.74, 0.13, 18.75], [1.62, 4.83, 19.65], [4.33, 2.97, 18.96], [0.87, 3.45, 33.24], [2.24, 4.45, 32.27], [2.06, 2.6, 31.44], [1.12, 5.27, 30.95], [5.02, 4.43, 30.08], [3.4, 3.6, 29.22], [0.65, 3.61, 28.71], [2.27, 4.43, 27.87], [2.07, 2.6, 27.05], [1.15, 5.24, 26.48], [5.02, 4.43, 25.66], [3.37, 3.62, 24.88], [0.62, 3.61, 24.26], [2.29, 4.39, 23.46], [2.09, 2.55, 22.68], [1.31, 5.07, 21.83], [5.02, 4.36, 21.16], [3.21, 3.7, 20.48], [2.7, 6.09, 33.24], [4.07, 7.09, 32.27], [3.9, 5.24, 31.44], [2.95, 7.91, 30.95], [1.35, 7.07, 30.08], [5.24, 6.25, 29.22], [2.48, 6.25, 28.71], [4.1, 7.07, 27.87], [3.9, 5.24, 27.05], [2.99, 7.88, 26.48], [1.35, 7.07, 25.66], [5.2, 6.26, 24.87], [2.44, 6.26, 24.26], [4.12, 7.07, 23.46], [3.92, 5.26, 22.7], [3.12, 7.83, 21.96], [1.5, 7.01, 21.13], [5.37, 6.19, 20.21], [4.53, 0.81, 33.24], [0.4, 1.8, 32.27], [0.23, 7.88, 31.44], [4.79, 2.63, 30.95], [3.19, 1.79, 30.08], [1.57, 0.96, 29.22], [4.32, 0.96, 28.71], [0.43, 1.79, 27.87], [0.24, 7.88, 27.05], [4.82, 2.59, 26.48], [3.18, 1.79, 25.66], [1.54, 0.97, 24.85], [4.29, 0.98, 24.27], [0.44, 1.77, 23.44], [0.26, 7.86, 22.68], [4.85, 2.56, 22.0], [3.25, 1.71, 21.13], [1.54, 0.89, 20.3]], "relaxed_positions_A": [[4.12, 6.08, 7.18], [1.38, 1.84, 7.18], [4.13, 0.93, 7.09], [1.37, 7.0, 7.08], [4.13, 2.99, 8.78], [1.38, 4.94, 8.78], [5.5, 0.0, 9.4], [2.75, 0.0, 9.39], [1.38, 2.42, 9.79], [4.13, 5.51, 9.79], [4.13, 1.55, 11.3], [1.38, 6.38, 11.3], [5.5, 3.96, 11.69], [2.75, 3.97, 11.69], [1.38, 1.0, 12.25], [4.13, 6.93, 12.25], [4.13, 2.0, 13.98], [1.38, 5.93, 13.98], [4.13, 4.84, 13.98], [1.38, 3.09, 13.98], [4.13, 6.99, 15.6], [1.43, 0.96, 15.67], [0.01, 4.03, 16.25], [2.77, 3.94, 16.23], [1.42, 6.4, 16.77], [4.21, 1.49, 16.66], [3.98, 5.63, 17.98], [1.4, 2.46, 18.03], [0.04, 7.84, 19.01], [2.75, 0.11, 18.77], [1.61, 4.82, 19.66], [4.31, 2.98, 18.98], [0.86, 3.45, 33.21], [2.23, 4.45, 32.24], [2.05, 2.6, 31.41], [1.11, 5.27, 30.92], [5.01, 4.43, 30.05], [3.39, 3.61, 29.2], [0.64, 3.61, 28.68], [2.26, 4.44, 27.84], [2.06, 2.6, 27.03], [1.14, 5.24, 26.45], [5.02, 4.43, 25.64], [3.37, 3.62, 24.86], [0.62, 3.61, 24.25], [2.29, 4.4, 23.46], [2.09, 2.55, 22.68], [1.32, 5.05, 21.81], [5.02, 4.36, 21.18], [3.17, 3.7, 20.5], [2.69, 6.1, 33.21], [4.06, 7.09, 32.24], [3.89, 5.25, 31.41], [2.94, 7.92, 30.92], [1.34, 7.08, 30.05], [5.23, 6.25, 29.2], [2.47, 6.25, 28.68], [4.09, 7.08, 27.84], [3.89, 5.25, 27.03], [2.98, 7.89, 26.45], [1.34, 7.07, 25.64], [5.2, 6.26, 24.84], [2.44, 6.26, 24.23], [4.11, 7.07, 23.45], [3.93, 5.24, 22.71], [3.16, 7.82, 21.92], [1.51, 7.0, 21.15], [5.34, 6.23, 20.28], [4.52, 0.81, 33.21], [0.39, 1.81, 32.24], [0.22, 7.89, 31.41], [4.78, 2.63, 30.92], [3.18, 1.79, 30.05], [1.56, 0.96, 29.2], [4.31, 0.97, 28.68], [0.43, 1.79, 27.84], [0.23, 7.89, 27.03], [4.81, 2.6, 26.45], [3.18, 1.78, 25.64], [1.54, 0.97, 24.83], [4.29, 0.98, 24.25], [0.43, 1.77, 23.44], [0.26, 7.86, 22.67], [4.86, 2.54, 21.98], [3.24, 1.72, 21.14], [1.51, 0.9, 20.33]], "largest_force_eV_per_A": 0.037}, "run_times": ["structure search with the learned potential PET-MAD and D3 (86 atoms): 282 s on 16 vCPUs (AMD EPYC).", "r²SCAN+rVV10 relaxation of a slab in our DFT code, 7 runs (32 to 86 atoms): 65 to 427 s each on 16 vCPUs (AMD EPYC, Intel Xeon).", "r²SCAN+rVV10 single point of a slab in our DFT code, 7 runs (32 to 86 atoms): 34 to 217 s each on 16 vCPUs (AMD EPYC)."]}